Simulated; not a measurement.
{"formula": "Rb3I2Br", "space_group": "P-3m1", "property": "orbital make-up of the electronic states", "method": {"name": "r²SCAN+rVV10, with Löwdin's projections of the states", "program": "our DFT code", "known_error": "In our tests on 61 crystals, our DFT code and VASP agreed within 0.05 eV on a centre and 1 point on a share nine times in ten, but another choice of orbitals often changes a share by 10 to 60% of itself, and typically moves a centre by 0.1 eV, or by 0.3 for an early metal's d and 0.7 for a metal's p."}, "notes": ["Our DFT code projects the states on free atoms' orbitals, made orthogonal by Löwdin's method, and our own script averages over energy, so counts and shares are approximate.", "A shell's centre is the mean energy of the middle 80% of its filled states, over all its element's atoms, and its marks are the means around their 10% and 90% points. Its count includes its share of the bonds, so a formally empty shell has one too.", "Energies are from the valence-band top, and states are counted down to −17 eV. A shell may have gaps between its marks, so its centre is a mean and needn't be a level. Weight in a distant band can pull a mark far out, and the centre too.", "The shares of the highest filled and the lowest empty state are means over any states that are degenerate with them. Those within 0.3 eV can differ, since a flatter band nearby can outweigh that state.", "These states are calculated without spin–orbit coupling, which would split Br 4p, I 5p and Rb 4p.", "The remaining notes are on the crystal's structure and ground state.", "The gap of a halide in r²SCAN+rVV10 is typically 25 to 35% too narrow, by our tests.", "With spin–orbit coupling a gap in r²SCAN+rVV10 is usually too narrow, so it needn't be nearer the real one than the gap without."], "caution": "Some of these results are doubtful; see the notes after them.", "values": {"filled_shells": {"Rb 4p": {"electrons_per_atom": 6.0, "centre_eV": -9.37, "lower_mark_eV": -9.5, "upper_mark_eV": -9.2}, "I 5p": {"electrons_per_atom": 5.7, "centre_eV": -0.43, "lower_mark_eV": -0.9, "upper_mark_eV": -0.2}, "Br 4p": {"electrons_per_atom": 5.8, "centre_eV": -1.03, "lower_mark_eV": -1.3, "upper_mark_eV": -0.7}}, "shares_within_0.3_eV_of_the_valence_band_top_percent": {"I 5p": 96, "Br 4p": 2, "the rest": 2}, "shares_within_0.3_eV_of_the_conduction_band_bottom_percent": {"I 5p": 2, "Br 4p": 1, "the rest": 98}, "shares_of_the_highest_filled_state_percent": {"I 5p": 97, "Br 4p": 2, "the rest": 1}, "shares_of_the_lowest_empty_state_percent": {"the rest": 100}}, "structure": {"cell": {"a": 5.052, "c": 12.388}, "sites": [["Rb", "1a", 0, 0, 0], ["Rb", "2d", "1/3", "2/3", 0.3493], ["I", "2d", "1/3", "2/3", 0.8251], ["Br", "1b", 0, 0, 0.5]], "relaxed_in": "r²SCAN+rVV10", "starting_structure": "a calculated one from the Open Quantum Materials Database"}, "ground_state": {"method": "r²SCAN+rVV10", "program": "our DFT code", "energy_above_hull_meV_per_atom": 5, "magnetic_order": "none"}, "notes_on_the_results": {"notes": ["The highest energy at which Rb 4p holds most of the states is −9.10 eV, and the next band begins 7.70 eV above that.", "The rest of the states lies in shells that aren't named, such as most elements' outer s, or in no orbital, as between the atoms. At the conduction-band bottom it is so large that the named shells are a poor description. Most metals' empty p shells aren't projected on, so their neighbours' counts and shares take in part of that weight."]}, "run_times": {"this_property": ["Our DFT code, r²SCAN+rVV10 single point with density of states (6 atoms, 108 k-points, 845-point k-mesh for the density of states): 16 s on 16 vCPUs (Intel Xeon)."]}}